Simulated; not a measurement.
{"property": "core-level binding energies and their shifts (XPS)", "surface": "α-cristobalite SiO₂(101) with 4.9 single silanols per nm²", "species": "What this step leaves on the surface.", "step": "Co-reactant's ligand exchange, on α-cristobalite SiO₂(101) with 4.9 single silanols per nm²: first MoCl₅ binds at O–H and loses Cl as HCl; and in this step H₂O replaces the grafted group's Cl with OH, releasing HCl", "equation": "O–MoCl₄* + H₂O → O–MoCl₃(OH)* + HCl", "notation": "A star marks what is bound to the surface. The atoms before a grafted atom count the surface's hydrogens that its ligands have taken, and it may be bonded to more.", "molecules": ["MoCl₅, molybdenum pentachloride", "H₂O, water", "HCl, hydrogen chloride"], "structure_from": "r²SCAN+rVV10 in our DFT code relaxed it, after a search with a learned potential. In that functional the step's energy is -0.02 eV, where a negative one is downhill. That doesn't show that the step occurs, and the product may have lower forms.", "series": ["Core levels after a step on several surfaces: first MoCl₅ binds at X–H and loses Cl as HCl; and in this step H₂O replaces the grafted group's Cl with OH, releasing HCl, changing the surface", "Core levels after a step on α-cristobalite SiO₂(101) with 4.9 single silanols per nm²: first MCl₅ binds at O–H and loses Cl as HCl; and in this step H₂O replaces the grafted group's Cl with OH, releasing HCl, changing the central atom M", "Core levels after a step on α-cristobalite SiO₂(101) with 4.9 single silanols per nm²: first a precursor of Mo binds at O–H and loses Cl as HCl; and in this step H₂O replaces the grafted group's Cl with OH, releasing HCl, changing the rest of the precursor", "Core levels after a step on α-cristobalite SiO₂(101) with 4.9 single silanols per nm²: first MoCl₅ binds at O–H and loses Cl as HCl; and in this step HY replaces the grafted group's Cl with Y, releasing HCl, changing the molecule HY", "Core levels after a step on α-cristobalite SiO₂(101) with 4.9 single silanols per nm²: H₂O replaces one Cl of grafted MoCl₅ after another, changing the number of ligands already replaced"], "slab": "The slab was cut from the bulk crystal, with two sheets of tetrahedra. Its lowest layers are held at the bulk's places, and their cut bonds are capped with H. Its top was annealed with the learned potential PET-MAD-S 1.6, and r²SCAN+rVV10 then chose among several forms. Here its cell has 65 O, 32 Si, 16 H, Mo and 3 Cl in all, on 1.63 nm², which makes 0.61 of the added species per nm².", "definition": "A binding energy is the energy that takes one electron out of that atom's core shell, with the other electrons relaxed and the nuclei held, as in the main line of an X-ray photoelectron spectrum (XPS). It counts from the clean face's vacuum level, with the substrate's own lines held where they are on the clean face, as spectra are aligned in practice. A measured spectrum counts from the sample's Fermi level, and so lies several eV lower, so it's the distances between the lines here, the substrate's included, that compare with one. A shift is this line less the other, so that a positive one is a higher binding energy. Its initial-state part is the change in the depth of the shell's Kohn–Sham level without a hole, and its final-state part is the rest, which is negative where the hole is better screened. Satellites, multiplets and vibrations are left out.", "method": "Plane-wave PAW DFT in VASP 6.6.1, in r²SCAN, HSE06 and PBEsol, all on that one structure, with a cutoff of 450 eV, real-space projectors, Gaussian smearing of 0.05 eV, the Γ point, and the Coulomb kernel cut off across the vacuum. The PAW files are O, Si_GW, H, Mo_sv and Cl_GW. Each energy is the difference of two self-consistent total energies, with and without the hole (ΔSCF). The hole is spherical and has no spin, and the rest of the core is frozen. The runs are spin-polarised, with the total moment held at 1 μB. The electron leaves the slab. Our own classical correction turns the thin slab, with a hole in every cell, into a thick solid with one hole. It treats the hole as a charge in a layered dielectric (after Komsa and Pasquarello, Phys. Rev. Lett. 110, 095505, 2013), whose permittivity is the slab's own answer to a field in r²SCAN. With a hole the bands' fillings are held, with few or no empty bands, so VASP's warnings of too few bands and of their order are expected. The energy is minimised until a step gains under 3 meV, or for at most 21 steps (twice, if those still gain over 30), in PBEsol from the ground state's orbitals, and then in each other functional from the last one's. That aims at the state which grows out of the ground state, though where the hole pulls an empty level down, electrons can drift into it. Charges are Bader's, from critic2, and count the hole's own. They're only a rough guide to a shift, since a hole makes its atom's basin swell, and the border between two atoms of one element moves easily. So a species' gain of Bader electrons overstates what the hole draws from the slab, most of all where its atom is bonded to the surface. A bond here is a distance within about 0.4 Å of the sum of two covalent radii.", "scale": "", "known_errors": "Our lab check was on OH, water and small molecules on oxides, half of them on TiO₂. r²SCAN missed 14 measured shifts between two lines of one element in one sample by 0.30 eV on average, or 11% of their mean size (HSE06 by 0.31 eV and PBEsol by 0.29 eV), and by 1.1 at most, and had the right sign in 14 of the 14 of 0.2 eV or more. It missed 4 distances between lines of unlike elements by 0.34 eV on average, or 0.16% (HSE06 by 0.26 eV and PBEsol by 0.53 eV), and by 0.5 at most. That met our own marks. It had no case like this one, with such a species on this sort of substrate, so these values' errors may be larger. A transition metal's own line in a compound is less sure: r²SCAN missed 6 measured shifts of Ti, Cr, Fe and Co between gases by 0.45 eV on average, or 18% (HSE06 by 0.30 eV). The scale of Mo is set in a metallic crystal, and carries over to other materials less well. On such scales r²SCAN's binding energies of gases were off from measurements by -0.1 to +0.1 eV for Sn, -1.2 to -0.3 eV for Ti, -1.1 to -0.3 eV for Cr, +0.3 to +0.4 eV for Fe and +0.2 to +0.9 eV for Co (at most 0.3%), and no other element was tested. A distance between such a line and another element's has that error too, and shifts between like compounds should be surer. On the molecules by which we chose the PAW files, r²SCAN's shifts differed on average from those of all-electron PySCF, whose whole core relaxes, by 0.17 eV for Mo (3%; 4 molecules; 0.04 eV in the final-state part alone), 0.09 eV for Cl (3%; 7 molecules; 0.03 eV in the final-state part alone), 0.03 eV for O (2%; 8 molecules; 0.05 eV in the final-state part alone) and 0.18 eV for Si (7%; 6 molecules; 0.11 eV in the final-state part alone). In tests on a few insulators and semiconductors, a line moved by 0.03 eV on average and 0.16 at most with the holes twice as far apart, at the same coverage (21 holes, in PBEsol); by 0.03 eV on average and 0.10 at most with a thicker slab (9 holes, in PBEsol); by 0.01 eV on average and 0.08 at most with a finer k-mesh (15 holes, in PBEsol); by 0.03 eV on average and 0.13 at most with a cutoff of 600 eV and exact projectors (9 holes, in r²SCAN). Between our thin slabs of one compound, the distance of the substrate's own lines from each other varies by up to about 0.4 eV (0.7 in SrTiO₃). No shift of a surface species from a free molecule was checked against measurements, and such a one also has the error of the face's vacuum level. The lines are for this coverage, and include the field of the species in the other cells. In three PBEsol tests outside metals, a quarter of the coverage moved a line by 0.14 to 0.37 eV, or 14 to 27% of the species' change to the vacuum level. A line also depends on its structure: bonds 0.02 Å shorter moved one molecule's Hf 4f by 0.22 eV.", "substrate": {"about": "Its own lines are of a hole on one atom near the clean slab's middle, which is only 4 Å under its outermost atoms, moved by their initial-state shifts to the mean of that element's atoms there.", "binding_energy_eV": {"Si 2p3/2": {"r²SCAN": 108.64, "HSE06": 108.69, "PBEsol": 108.4}, "O 1s": {"r²SCAN": 537.97, "HSE06": 537.95, "PBEsol": 537.94}}, "electronic_permittivity_in_the_slab's_middle_in_r²SCAN": 2.2, "change_of_the_vacuum_level_from_the_clean_face's_in_r²SCAN_eV": 0.23}, "lines": [{"line": "Mo 3d5/2", "atom": "Mo1", "which_is": "Mo in Cl3HMoO, bonded to O and 3 Cl, and to O of the surface", "atoms_like_it_with_itself": 1, "bond_lengths_ang": {"O": [1.86], "Cl": [2.26, 2.28, 2.42], "surface O": [1.8]}, "height_over_the_clean_face's_outermost_heavy_atom_ang": 1.4, "doubt": "The atom has a moment, so its measured line is split by the hole's spin, and this is only about the mean of those parts. The functionals differ by over 1 eV, which is far more than usual.", "binding_energy_eV": {"r²SCAN": 238.38, "HSE06": 239.17, "PBEsol": 237.8}, "shifts": [{"from": "free Mo(CO)6's Mo bonded to 6 C", "eV": {"r²SCAN": 3.53, "HSE06": 4.32, "PBEsol": 3.01}, "initial-state_part_in_r²SCAN_eV": 4.0, "final-state_part_in_r²SCAN_eV": -0.47}], "in_r²SCAN": {"bader_charge_without_and_with_the_hole_e": [2.3, 2.02], "species'_gain_of_bader_electrons_with_the_hole": 0.4, "moment_without_and_with_the_hole_muB": [0.83, 0.74], "correction_for_the_hole's_images_already_included_eV": 2.17}}, {"line": "Cl 2p3/2", "atom": "Cl2", "which_is": "Cl in Cl3HMoO, bonded to Mo", "atoms_like_it_with_itself": 3, "bond_lengths_ang": {"Mo": [2.28]}, "height_over_the_clean_face's_outermost_heavy_atom_ang": 1.4, "binding_energy_eV": {"r²SCAN": 204.63, "HSE06": 204.69, "PBEsol": 204.63}, "shifts": [{"from": "free HCl's Cl bonded to H", "eV": {"r²SCAN": -2.76, "HSE06": -2.7, "PBEsol": -2.76}, "initial-state_part_in_r²SCAN_eV": -0.11, "final-state_part_in_r²SCAN_eV": -2.65}], "in_r²SCAN": {"bader_charge_without_and_with_the_hole_e": [-0.43, 0.12], "species'_gain_of_bader_electrons_with_the_hole": 0.18, "range_of_the_like_atoms'_initial-state_shifts_from_this_one_eV": [-0.14, 0.18], "correction_for_the_hole's_images_already_included_eV": 2.19}}, {"line": "O 1s", "atom": "O3", "which_is": "O in Cl3HMoO, bonded to H and Mo", "atoms_like_it_with_itself": 1, "bond_lengths_ang": {"H": [1.0], "Mo": [1.86]}, "hydrogen_bonds": ["accepted from O, 1.99 Å from the H", "donated to O, 1.64 Å from the H"], "height_over_the_clean_face's_outermost_heavy_atom_ang": 1.4, "binding_energy_eV": {"r²SCAN": 537.79, "HSE06": 537.82, "PBEsol": 537.78}, "shifts": [{"from": "the substrate's own line", "eV": {"r²SCAN": -0.18, "HSE06": -0.13, "PBEsol": -0.17}, "initial-state_part_in_r²SCAN_eV": 0.88, "final-state_part_in_r²SCAN_eV": -1.06}, {"from": "free H2O's O bonded to 2 H", "eV": {"r²SCAN": -2.11, "HSE06": -2.08, "PBEsol": -2.12}, "initial-state_part_in_r²SCAN_eV": 1.46, "final-state_part_in_r²SCAN_eV": -3.57}], "in_r²SCAN": {"bader_charge_without_and_with_the_hole_e": [-1.13, -0.75], "species'_gain_of_bader_electrons_with_the_hole": 0.22, "correction_for_the_hole's_images_already_included_eV": 2.18}}, {"line": "O 1s", "atom": "O4", "which_is": "surface O bonded to Si, and to Mo of the species", "atoms_like_it_with_itself": 1, "bond_lengths_ang": {"Si": [1.67], "species Mo": [1.8]}, "height_over_the_clean_face's_outermost_heavy_atom_ang": -0.2, "binding_energy_eV": {"r²SCAN": 538.33, "HSE06": 538.36, "PBEsol": 538.3}, "shifts": [{"from": "the substrate's own line", "eV": {"r²SCAN": 0.35, "HSE06": 0.41, "PBEsol": 0.36}, "initial-state_part_in_r²SCAN_eV": 1.56, "final-state_part_in_r²SCAN_eV": -1.21}], "in_r²SCAN": {"bader_charge_without_and_with_the_hole_e": [-1.25, -0.79], "correction_for_the_hole's_images_already_included_eV": 2.13}}], "agreement_of_the_functionals": {"shifts_whose_sign_they_agree_on": 5, "shifts_whose_sign_they_disagree_on": 0, "their_mean_span": "0.30 eV, or 17% of the shifts' mean size"}, "clean_face's_top_atoms'_binding_energies_in_r²SCAN_eV": ["O bonded to H and Si, 0.3 Å deep: 538.52", "O bonded to 2 Si, 1.3 Å deep: 538.13", "O bonded to 2 Si, 1.9 Å deep: 538.04", "O bonded to 2 Si, 2.9 Å deep: 537.98"], "structure": {"about": "In Å, with z along the outward normal. The atoms with lines are numbered, and the rest of the species and the slab's nearest atoms follow.", "cell_ang": [[12.857, 0.0, 0.0], [-2.052, 12.692, 0.0], [0.0, 0.0, 22.0]], "atoms": ["Mo1 0.00 0.00 0.00", "Cl2 -2.02 -1.05 -0.02", "O3 -0.93 1.61 -0.02", "O4 0.61 -0.67 -1.56", "Cl 2.01 1.28 0.37", "Cl 0.51 -1.02 1.96", "H -0.40 2.39 -0.33", "O 0.56 3.43 -1.17", "Si 0.56 -1.13 -3.16", "H 1.38 3.13 -0.72", "H -2.55 2.22 -0.98", "H 3.76 0.16 -0.67", "O 1.46 -2.45 -3.27", "O 1.16 0.07 -4.04", "O -0.95 -1.49 -3.54", "O -2.96 2.76 -1.67", "Si 0.76 3.92 -2.71", "O -3.46 -1.59 -2.72", "O 4.26 -0.25 -1.39", "O -2.24 0.73 -3.23"]}, "run_times": ["the ground state of a slab in VASP, in PBEsol and then r²SCAN and then HSE06, with its answer to a field (117 atoms): 2,649 s on 16 vCPUs (AMD EPYC).", "a core hole of a slab in VASP, in PBEsol and then r²SCAN and then HSE06, 4 runs (117 atoms): 1,274 to 8,527 s each on 16 vCPUs (AMD EPYC)."]}